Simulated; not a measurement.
{"step": "RuCp2* + O* → Ru(cyclo[CCHCHCHCH])(Cp)* + OH*", "abbreviations": {"Cp": "cyclopentadienyl, C5H5"}, "face": "Ru(10-15)", "about": "Part of a network of reactions for the thermal atomic layer deposition of Ru on itself. The slab was cut from the crystal at rev-vdW-DF2's lattice (a = 2.711, c = 4.276 Å), and is 7.2 Å thick, with its lowest 50% of atoms held. It has narrow (0001) terraces, between steps of both close-packed sorts. In rev-vdW-DF2's tests of this slab with Cl, CO and an adatom, a finer k-mesh than the energies' moved an energy of adsorption by up to 0.01 eV (0.6%), a wider cell (where the site was the same) by 0.01 eV (0.6%), and more held layers by 0.13 eV (7.0%), where the percentages are of those energies' mean size.", "method": "Plane-wave PAW DFT in our DFT code. rev-vdW-DF2 made the structures and vibrations, from starts that learned potentials proposed, and r²SCAN+rVV10, optB88-vdW and RPBE are single points on those structures. optB88-vdW is close kin to rev-vdW-DF2, so their agreement shows little, and RPBE has no dispersion, so it binds large fragments too weakly. A star marks what is adsorbed. Each fragment is alone in its cell on a clean face, where a film that grows is crowded and rough. Energies are electronic, with no zero-point energy unless they say so. The slab is Ru100, with its lowest 50 atoms held, in a cell of 1.69 nm² by 25 Å, with a dipole correction. Its k-mesh is 2×2 shifted for structures and 2×2 shifted for energies, which are extrapolated from a Gaussian smearing of 0.2 eV. Each energy had a search for lower electronic states. rev-vdW-DF2's also tested for a magnet, and the other methods have spin only where it found one. Wavenumbers are with the slab held still, so by the reduced mass the stretch of a bond to one of its atoms is too low, by up to about half where that atom is much the lighter. Reactants and products are each at their lowest found, and apart, from runs that aren't among those timed here. For a metal complex that any cycle doses, a whole silane, H2, O2, O3 and N2O, that is only among the forms in which it lands from the gas. Atoms count as bonded within 1.22 times the sum of their covalent radii plus 0.1 Å, and hollows of different stacking aren't told apart.", "search": "The learned potential PET-MAD began 18 scans and 40 guesses with the bonds half made, and refined the lowest, which it also tried at 24 other places. Another learned potential climbed from 32 copies of the lowest tops. DFT tried 2 of the lowest paths, and a lower one may exist. Moves between sites and conformers are taken to be faster than the step. One calculator jumped between all these structures, which is the likely cause of any warning on its trajectory's energy.", "known_errors": ["Against 15 barriers of small molecules on Ru, Rh, Ir and NiAl, derived from measurements (three are those of functionals that match molecular beams, one of them RPBE), the mean absolute error was 0.41 eV (46% of the mean size) in rev-vdW-DF2, 0.50 (55%) in r²SCAN+rVV10, 0.35 (39%) in optB88-vdW and 0.16 (18%) in RPBE. On average rev-vdW-DF2 put the 7 from the gas 0.56 eV (77%) too low, the 5 splittings on the surface 0.29 eV (31%) too low and the 3 recombinations 0.28 eV (22%) too high. In rev-vdW-DF2, 29 differences between them of over 0.2 eV (0.87 on average) were 58% off, and 86% had the right sign. So rev-vdW-DF2 missed our pass mark (0.2 eV and 25%, with differences under 50% off and 85% right in sign). RPBE met it. Trends between faces are barely tested. No measured case had a halogen, a precursor or a large ligand, or was on Mo or a silicide.", "In all 26 whole reactions that were checked against tabulated enthalpies (of metal halides, carbonyls and RuO₄), all four methods put the way from the gaseous precursor to the film too far uphill, by a mean 1.6 to 1.9 eV a molecule (47% to 57% of the mean size). Their spread doesn't show this error, and how it's shared among the steps is unknown.", "A random 162 steps were searched again on PET-MAD alone, about three times as hard and from another seed. In rev-vdW-DF2 its top was over 0.1 eV lower (about 14% of a typical barrier) in 24, and that much higher in 11. Only 10 of the lower ones were converged saddles that lead to the products, and those were at most 0.5 eV lower.", "As a test of the program alone, VASP made r²SCAN+rVV10 single points on the same structures for 1099 steps of smaller fragments without spin. Its barriers differed from our DFT code's by a mean 0.004 eV (0.6% of their mean size), and by at most 0.03."], "outcome": "The top is a saddle that was converged on DFT's forces, with a negative curvature along its mode. DFT relaxations from its two sides gave the structures before and after it. Those could stop at 0.05 eV/Å, so either may be a shelf and no true minimum.", "top_above_the_reactants_eV": {"rev-vdW-DF2": 1.07, "r²SCAN+rVV10": 1.11, "optB88-vdW": 1.2, "RPBE": 1.23, "range": "0.16 eV, 14% of their mean size (0.13 eV without RPBE)"}, "reaction_energy_eV": {"rev-vdW-DF2": -0.78, "r²SCAN+rVV10": -0.79, "optB88-vdW": -0.73, "RPBE": -1.02, "range": "0.29 eV, 35% of their mean size (0.06 eV without RPBE)", "signs": "agree"}, "rates": {"about": "By transition-state theory, at kT/h over the highest in free energy of the top and the two sides, with no tunnelling, diffusion or count of equivalent paths. Where two fragments meet, a constant is per site, and is to be multiplied by both coverages. The adsorbate's atoms vibrate harmonically on a rigid slab, with imaginary modes and those under 50 cm⁻¹ raised to that, which understates the entropy of what is loosely bound.", "°C": [200, 300, 400], "forward": {"rev-vdW-DF2_zero_point_change_to_the_top_eV": -0.17, "rev-vdW-DF2_prefactor_over_the_top_at_300_°C_per_s": "7.1e+12", "log10_rate_constant_per_s": {"rev-vdW-DF2": [3.3, 5.0, 6.2], "r²SCAN+rVV10": [2.8, 4.6, 5.9], "optB88-vdW": [1.9, 3.8, 5.2], "RPBE": [1.5, 3.5, 5.0], "range": [1.8, 1.5, 1.2], "range_without_RPBE": [1.4, 1.2, 1.0]}}, "backward": {"rev-vdW-DF2_zero_point_change_to_the_top_eV": -0.25, "rev-vdW-DF2_prefactor_over_the_top_at_300_°C_per_s": "3.7e+12", "log10_rate_constant_per_s": {"rev-vdW-DF2": [-4.5, -1.4, 0.7], "r²SCAN+rVV10": [-5.1, -2.0, 0.2], "optB88-vdW": [-5.3, -2.2, 0.1], "RPBE": [-8.8, -5.0, -2.4], "range": [4.3, 3.6, 3.1], "range_without_RPBE": [0.8, 0.8, 0.6]}}}, "in_rev-vdW-DF2": {"apart": {"RuCp2*": "Ru to 5 Ru; C to 1 Ru (×6)", "O*": "O to 2 Ru", "Ru(cyclo[CCHCHCHCH])(Cp)*": "Ru to 5 Ru; C to 1 Ru (×8)", "OH*": "O to 2 Ru"}, "along_the_path": {"before": {"eV_against_the_top_on_the_structures_mesh": -1.26, "parting_C18–H19_Å": 1.1, "forming_H19–O22_Å": 2.62, "bonded": "Ru to 5 Ru; C to 2 Ru; C to 1 Ru (×5); O to 2 Ru"}, "top": {"eV_against_the_top_on_the_structures_mesh": 0.0, "parting_C18–H19_Å": 1.44, "forming_H19–O22_Å": 1.3, "bonded": "Ru to 5 Ru; C to 2 Ru; H to 1 Ru; C to 1 Ru (×5); O to 2 Ru"}, "after": {"eV_against_the_top_on_the_structures_mesh": -1.18, "parting_C18–H19_Å": 3.45, "forming_H19–O22_Å": 0.98, "bonded": "Ru to 5 Ru; C to 2 Ru (×2); H to 1 Ru; C to 1 Ru (×5); O to 2 Ru"}}, "at_the_top": {"bonds_to_the_slab_Å": {"Ru1–Ru(s)": [2.56, 2.62, 2.71, 2.72, 2.76], "C2–Ru(s)": [2.26, 2.28], "H3–Ru(s)": [2.0], "C10–Ru(s)": [2.2], "C12–Ru(s)": [2.12], "C14–Ru(s)": [2.36], "C18–Ru(s)": [2.14], "C20–Ru(s)": [2.48], "O22–Ru(s)": [2.03, 2.04]}, "own_bonds_Å": {"C2–H3": 1.15, "Ru1–C4": 2.45, "C2–C4": 1.49, "Ru1–C6": 2.19, "C4–C6": 1.42, "Ru1–C8": 2.36, "C6–C8": 1.43, "C2–C10": 1.46, "C8–C10": 1.46, "C12–C14": 1.47, "Ru1–C16": 2.21, "C14–C16": 1.46, "Ru1–H17": 1.98, "C16–C18": 1.46, "C12–C20": 1.47, "C18–C20": 1.44}, "bader_charge_e": -1.38, "bader_charges_e": {"Ru1": 0.23, "C2": -0.21, "C4": -0.09, "C6": -0.11, "C8": -0.1, "C10": -0.12, "C12": -0.15, "C14": -0.14, "C16": -0.16, "C18": -0.29, "C20": -0.13, "O22": -0.94}, "work_function_eV": {"clean": 4.87, "with_it": 4.37}, "d_band_centre_of_the_bonded_atoms_when_clean_eV": -1.43, "largest_move_of_a_slab_atom_Å": 0.13, "wavenumbers_cm-1": "1680i 66 91 103 118 143 157 161 170 210 219 227 235 258 291 317 346 368 491 511 543 546 563 668 689 715 740 756 760 765 779 805 816 819 836 869 910 921 959 979 988 1006 1021 1035 1048 1104 1127 1159 1183 1235 1242 1245 1283 1297 1307 1356 1363 2463 2562 2921 2980 3064 3090 3100 3105 3126", "structure_Å": "Ru1 0.00 0.00 0.72; C2 0.07 2.92 1.55; H3 -0.14 4.02 1.81; C4 -1.02 1.94 1.80; H5 -2.07 2.17 1.62; C6 -0.54 0.91 2.64; H7 -1.15 0.23 3.25; C8 0.89 1.01 2.65; H9 1.55 0.41 3.27; C10 1.28 2.30 2.08; H11 2.16 2.85 2.41; C12 2.82 -3.20 1.53; H13 3.57 -3.62 2.22; C14 2.26 -1.86 1.73; H15 2.67 -1.20 2.50; C16 0.83 -1.92 1.41; H17 0.02 -1.45 2.06; C18 0.51 -3.27 0.95; H19 -0.76 -3.85 1.34; C20 1.73 -4.02 0.99; H21 1.76 -5.12 1.11; O22 -1.93 -4.39 1.46; Ru(s) -0.63 1.03 -1.54; Ru(s) 0.69 -1.40 -1.51; Ru(s) -1.95 -1.23 -0.69; Ru(s) 1.36 2.08 -0.10; Ru(s) 2.62 -0.37 -0.06; Ru(s) 0.09 4.46 -0.13; Ru(s) 4.03 -2.68 -0.13; Ru(s) -0.62 -3.63 -0.83; Ru(s) 1.96 -3.80 -1.46; Ru(s) -1.81 -5.83 0.04; Ru(s) -3.07 -3.44 0.07"}}, "notes": ["Whatever has over nine atoms other than H is in a wider cell than the rest. Each energy is taken against its own cell's clean slab."], "doubts": ["Some of these results are doubtful; see the notes after them."], "notes_on_the_results": {"doubts": ["Ru(cyclo[CCHCHCHCH])(Cp)* has a ring that lies on the slab, and holds its Ru by only one carbon, so it's well on the way to splitting.", "The minimum just before the top, with the reactants side by side, lies 0.19 eV below them apart, so the barrier from there is that much higher."]}, "run_times": ["a search for a fragment's poses with the learned potential PET-MAD (121 atoms): 1,152 s on 16 vCPUs (AMD EPYC).", "a search for a step's saddles with the learned potential PET-MAD (122 atoms): 2,217 s on 16 vCPUs (AMD EPYC).", "rev-vdW-DF2 search for a saddle and its ends in our DFT code, with the learned potential PET-MAD choosing the steps, 2 runs (122 atoms): 1,860 to 2,357 s each on 16 vCPUs (AMD EPYC).", "rev-vdW-DF2 relaxation of a slab in our DFT code (100 atoms): 60 s on 16 vCPUs (AMD EPYC).", "rev-vdW-DF2 single point on a slab in our DFT code, with a search for lower electronic states, 3 runs (100 to 122 atoms): 44 to 789 s each on 16 vCPUs (AMD EPYC).", "r²SCAN+rVV10 single point on a slab in our DFT code, with a search for lower electronic states, 2 runs (100 to 122 atoms): 226 to 285 s each on 16 vCPUs (AMD EPYC).", "optB88-vdW single point on a slab in our DFT code, with a search for lower electronic states, 2 runs (100 to 122 atoms): 54 to 117 s each on 16 vCPUs (AMD EPYC, Intel Xeon).", "RPBE single point on a slab in our DFT code, with a search for lower electronic states, 2 runs (100 to 122 atoms): 57 to 59 s each on 16 vCPUs (AMD EPYC, Intel Xeon).", "searches for saddles and their ends with a learned potential, and not DFT (122 atoms): 21 s on one shared H100.", "rev-vdW-DF2 force constants of an adsorbate by finite differences in our DFT code, 4 runs (122 atoms): 1,211 to 2,717 s each on 16 vCPUs (AMD EPYC, Intel Xeon)."]}